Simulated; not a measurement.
{"formula": "SrDy2CuO5", "space_group": "Pnma", "property": "orbital make-up of the electronic states", "method": {"name": "r²SCAN+U (U = 3 eV on Cu), with Löwdin's projections of the states", "program": "our DFT code", "known_error": "In our tests on eleven compounds of Cr to Ni, VASP's U, which acts on other orbitals than our DFT code's, gave the d states 1 to 9 points more of the valence edge, in one made the lowest empty state another band's, and moved the d states' centre up by up to 0.4 eV and the anion's p down by up to 0.6 in the five where those were compared, while another choice of orbitals often changes a share by 10 to 60% of itself."}, "notes": ["Our DFT code projects the states on free atoms' orbitals, made orthogonal by Löwdin's method, and our own script averages over energy, so counts and shares are approximate.", "A shell's centre is the mean energy of the middle 80% of its filled states, over all its element's atoms, and its marks are the means around their 10% and 90% points. Its count includes its share of the bonds, so a formally empty shell has one too.", "What a shell has below the lowest energy that is counted, as in the 2s bands of N, O and F, is left out, so its count can be short.", "Energies are from the valence-band top, and states are counted down to −12 eV. A shell may have gaps between its marks, so its centre is a mean and needn't be a level. Weight in a distant band can pull a mark far out, and the centre too.", "The U lowers the filled states of the shell that it acts on and raises the empty ones, so these figures depend on its size.", "The shares of the highest filled and the lowest empty state are means over any states that are degenerate with them. Those within 0.3 eV can differ, since a flatter band nearby can outweigh that state.", "The rest of the states lies in shells that aren't named, such as most elements' outer s, or in no orbital, as between the atoms. Most metals' empty p shells aren't projected on, so their neighbours' counts and shares take in part of that weight.", "The empty d shell of Sr is projected on for the shares, and not for the counts.", "The d shells of Sr and Dy are wide enough to take in part of the neighbours' states, so their weight in the filled states can be too high.", "The remaining notes are on the crystal's structure and ground state.", "Dy is calculated as trivalent, with its 4f electrons held in the core, so their moment and levels are left out. Its PAW file is pslibrary's, regenerated with an added f projector that was set by agreement with VASP.", "In our tests on ten oxides and oxychlorides of divalent Cu, the gap in r²SCAN with a U missed measured ones by 0.4 eV on average, and was from 1.0 too narrow to 0.4 too wide.", "r²SCAN+U can choose the wrong magnetic order, or give one to a crystal that really has none."], "caution": "The crystal's structure or ground state is in some doubt; see the notes after the results.", "structure": {"cell": {"a": 11.999, "b": 5.602, "c": 7.083}, "sites": [["Sr", "4c", 0.0875, 0.25, 0.0817], ["Dy", "4c", 0.2123, 0.25, 0.6158], ["Dy", "4c", 0.4266, 0.25, 0.8952], ["Cu", "4c", 0.3379, 0.25, 0.2834], ["O", "4c", 0.4049, 0.25, 0.5736], ["O", "8d", 0.0665, 0.5082, 0.667], ["O", "8d", 0.2239, 0.0064, 0.3503]], "relaxed_in": "r²SCAN+U (U = 3 eV on Cu)", "starting_structure": "a measured one from the Crystallography Open Database"}, "values": {"filled_shells": {"Dy 5d": {"electrons_per_atom": 1.3, "centre_eV": -2.82, "lower_mark_eV": -4.5, "upper_mark_eV": -1.2}, "Cu 3d": {"electrons_per_atom": 9.2, "centre_eV": -3.55, "lower_mark_eV": -5.1, "upper_mark_eV": -1.1}, "O 2p": {"electrons_per_atom": 5.0, "centre_eV": -2.07, "lower_mark_eV": -4.2, "upper_mark_eV": -0.5}}, "shares_within_0.3_eV_of_the_valence_band_top_percent": {"O 2p": 74, "Cu 3d": 18, "Dy 5d": 3, "Sr 4d": 1, "the rest": 4}, "shares_within_0.3_eV_of_the_conduction_band_bottom_percent": {"Cu 3d": 60, "O 2p": 32, "Dy 5d": 3, "the rest": 5}, "shares_of_the_highest_filled_state_percent": {"O 2p": 74, "Cu 3d": 19, "Dy 5d": 3, "the rest": 4}, "shares_of_the_lowest_empty_state_percent": {"Cu 3d": 61, "O 2p": 29, "Dy 5d": 4, "the rest": 6}}, "ground_state": {"method": "r²SCAN+U", "program": "our DFT code", "energy_above_hull_meV_per_atom": 23, "magnetic_order_without_4f_moments": "antiferromagnetic"}, "notes_on_the_results": {"notes": ["The remaining notes are on the crystal's structure and ground state.", "The electrons with a U may settle in several states, and this is the lowest that a search found in this cell."]}, "run_times": {"this_property": ["Our DFT code, r²SCAN+U single point with density of states, 2 runs (72 atoms, 3×3×3 k-mesh, 245-point k-mesh for the density of states, spin-polarised): 9.7 to 9.8 min each on 16 vCPUs (AMD EPYC).", "Of these, the runs added for the analysis of the shells (methods run: r²SCAN+U) used 2.6 vCPU-hours.", "Of these, the runs added for the analysis of the band edges (methods run: r²SCAN+U) used 2.6 vCPU-hours.", "A calculation may also rest on runs that weren't added for it."]}}